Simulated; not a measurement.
{"formula": "Na3LaTi2Nb2O12", "space_group": "C2", "property": "spin–orbit splittings at the band edges", "method": {"name": "r²SCAN with spin–orbit coupling", "program": "dft", "known_error": "In our tests on 11 semiconductors with no atom heavier than tellurium, r²SCAN's split-off energies were typically 5% under the measured ones (in Carrier and Wei, arXiv:cond-mat/0403409), while its gaps are usually too narrow, and its spin splittings have had only one test against measurement (Sakano et al., arXiv:1205.3005)."}, "notes": ["The bands, and so the gap, were made self-consistent with spin–orbit coupling, with no atom moved.", "Coordinates of k are in the reciprocal axes of the conventional cell.", "The remaining notes are on the crystal's structure and ground state.", "The gap in r²SCAN is typically 20 to 30% too narrow, by our tests."], "structure": {"cell": {"a": 7.685, "b": 7.943, "c": 7.782, "beta": 90.14}, "sites": [["Na", "2a", 0, 0, 0], ["Na", "2a", 0, 0.4735, 0], ["Na", "2b", 0, 0.4676, 0.5], ["La", "2b", 0, 0.9815, 0.5], ["Ti", "4c", 0.2467, 0.7306, 0.7491], ["Nb", "4c", 0.2466, 0.7341, 0.2391], ["O", "4c", 0.0005, 0.2176, 0.2887], ["O", "4c", 0.0023, 0.7948, 0.7755], ["O", "4c", 0.2179, 0.5023, 0.2571], ["O", "4c", 0.2146, 0.2473, 0.0029], ["O", "4c", 0.2215, 0.5039, 0.7412], ["O", "4c", 0.2173, 0.7581, 0.5015]], "relaxed_in": "r²SCAN", "starting_structure": "a calculated one from the Alexandria database"}, "values": {"r²SCAN_gap_without_the_coupling_eV": 2.6, "r²SCAN_gap_with_the_coupling_eV": 2.6, "valence_top_at": "near k = (0.33, 0, 0)", "conduction_bottom_at": "Γ", "valence_spin_splitting_meV": 2, "conduction_spin_splitting_meV": 0, "conduction_spin_splitting_coefficient_α_eV_Å": "under 0.05"}, "ground_state": {"method": "r²SCAN", "program": "dft", "energy_above_hull_meV_per_atom": 16, "magnetic_order": "none"}, "notes_on_the_results": {"notes": ["Without the coupling, neither edge is a threefold level that lies clear of the other bands, so no split-off energy is given.", "Spins at the valence edge: the band's two branches lie 1.9 meV apart. The edge is a valley away from the k-points at which time reversal makes them meet, so it has no linear coefficient.", "Spins at the conduction edge: the band's two branches lie within 1 meV of each other. Near Γ they have no splitting that is linear in k, or one with a coefficient under 0.05 eV Å. The fit gives about 0.018, which is too small to be resolved here."]}, "run_times": {"this_property": ["r²SCAN+SOC single point with band energies (20 atoms, 36 k-points, with a search for the band edges over many further k-points): 73 s on 16 vCPUs (Intel Xeon)."]}}